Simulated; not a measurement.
{"formula": "Zr3FeAl3Ge2", "space_group": "P-62m", "property": "electric field gradients and quadrupole couplings", "method": {"name": "r²SCAN", "program": "dft", "known_error": "In our tests on 74 crystals, none a known magnet or with a U, 83 quadrupole couplings lay typically 10% from the measured ones, but small ones can be far off, and in four salts with nearly degenerate d orbitals Fe's Mössbauer splittings were mostly 1.6 to 3 times too large."}, "notes": ["The gradients are for atoms at rest. Vzz is the tensor's principal value of largest size. A coupling is the size of eQVzz/h, for the isotope's tabulated quadrupole moment Q (Stone, IAEA, INDC(NDS)-0833, 2021).", "The remaining notes are on the crystal's structure and ground state.", "r²SCAN puts the magnetic metals Cr, Fe and Co too low in energy beside many of their compounds, so one that has been made can seem unstable, most of all where that element is among its competing phases.", "r²SCAN can give a metal moments that are too large, or that the real one lacks, and can choose the wrong order."], "caution": "Some of these results are doubtful; see the notes after them.", "structure": {"cell": {"a": 6.686, "c": 3.955}, "sites": [["Zr", "3f", 0.3967, 0, 0], ["Fe", "1a", 0, 0, 0], ["Al", "3g", 0.7688, 0, 0.5], ["Ge", "2d", "1/3", "2/3", 0.5]], "relaxed_in": "r²SCAN", "starting_structure": "a calculated one from the Alexandria database"}, "values": {"sites": {"Zr": {"Vzz_1e21_V_per_m2": -2.73, "asymmetry": 0.08, "isotope": "91Zr", "quadrupole_coupling_size_MHz": 11.6, "highest_NQR_line_MHz": 3.48}, "Fe": {"Vzz_1e21_V_per_m2": -1.61, "asymmetry": 0.39}, "Al": {"Vzz_1e21_V_per_m2": -2.44, "asymmetry": 0.17, "Vzz_axis": "along c", "isotope": "27Al", "quadrupole_coupling_size_MHz": 8.64, "highest_NQR_line_MHz": 2.58}, "Ge": {"Vzz_1e21_V_per_m2": -4.99, "asymmetry": 0.01, "isotope": "73Ge", "quadrupole_coupling_size_MHz": 23.6, "highest_NQR_line_MHz": 3.94}}}, "ground_state": {"method": "r²SCAN", "program": "dft", "energy_above_hull_meV_per_atom": 41, "magnetic_order": "antiferromagnetic"}, "notes_on_the_results": {"notes": ["By Löwdin's projections, Al's p orbital along the axis of Vzz holds 0.93 electrons, and the two across it 0.71 each on average. These counts move charge from anions to cations, so they compare only between sites with like neighbours, and to about 0.03 electron. They can explain a change of tens of percent in a gradient, but no smaller one.", "At Zr, Fe and Ge, a coarser mesh of k-points may change the gradient by up to a quarter, or by 0.04 × 10²¹ V/m² where it is small.", "The gradients are those of the magnetic state, whose order, uneven filling of the orbitals or slight distortion can give a site a gradient or an asymmetry that the structure's symmetry forbids. Where it makes a site's atoms differ, the largest is given. Vzz runs from −2.73 to −2.61 at Zr. An NQR line leaves out the hyperfine field of that order, which would split it."]}, "run_times": {"this_property": ["r²SCAN single point with electric field gradients, 4 runs (18 atoms, spin-polarised): from 74 s (270 k-points) to 2.7 min (616 k-points) on 16 vCPUs, summing to 7.7 min.", "r²SCAN single point, 2 runs (18 atoms, 512 k-points, spin-polarised): 3.5 to 3.9 min each on 16 vCPUs (AMD EPYC).", "Together these used 4.0 vCPU-hours."]}}